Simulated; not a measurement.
{"formula": "SrCuBi", "space_group": "P6_3/mmc", "property": "orbital make-up of the electronic states", "method": {"name": "r²SCAN+rVV10, with Löwdin's projections of the states", "program": "our DFT code", "known_error": "In our tests on 61 crystals, our DFT code and VASP agreed within 0.05 eV on a centre and 1 point on a share nine times in ten, but another choice of orbitals often changes a share by 10 to 60% of itself, and typically moves a centre by 0.1 eV, or by 0.3 for an early metal's d and 0.7 for a metal's p."}, "notes": ["Our DFT code projects the states on free atoms' orbitals, made orthogonal by Löwdin's method, and our own script averages over energy, so counts and shares are approximate.", "A shell's centre is the mean energy of the middle 80% of its filled states, over all its element's atoms, and its marks are the means around their 10% and 90% points. Its count includes its share of the bonds, so a formally empty shell has one too.", "Energies are from the Fermi level, and states are counted down to −12 eV, or −17 for Bi 6s and Bi 6p. A shell may have gaps between its marks, so its centre is a mean and needn't be a level. Weight in a distant band can pull a mark far out, and the centre too.", "Densities of states are of both spins, and are converged to about 5%, except beside narrow peaks and in dips. Those at the Fermi level are averaged over about 0.1 eV, so beside a steep edge they take in its tail.", "The rest of the states lies in shells that aren't named, such as most elements' outer s, or in no orbital, as between the atoms. Most metals' empty p shells aren't projected on, so their neighbours' counts and shares take in part of that weight.", "The empty d shell of Sr is projected on for the shares, and not for the counts.", "The d shell of Sr is wide enough to take in part of the neighbours' states, so its weight at the Fermi level can be too high.", "These states are calculated without spin–orbit coupling, which would split Bi 6p."], "caution": "The crystal's structure or ground state is in some doubt; see the notes after the results.", "structure": {"cell": {"a": 4.61, "c": 8.85}, "sites": [["Sr", "2a", 0, 0, 0], ["Cu", "2c", "1/3", "2/3", 0.25], ["Bi", "2d", "1/3", "2/3", 0.75]], "relaxed_in": "r²SCAN+rVV10", "starting_structure": "a calculated one from the Materials Project"}, "values": {"filled_shells": {"Cu 3d": {"electrons_per_atom": 9.9, "centre_eV": -3.38, "lower_mark_eV": -4.0, "upper_mark_eV": -2.6}, "Bi 6s": {"electrons_per_atom": 1.8, "centre_eV": -11.63, "lower_mark_eV": -11.9, "upper_mark_eV": -9.2}, "Bi 6p": {"electrons_per_atom": 4.6, "centre_eV": -3.03, "lower_mark_eV": -5.1, "upper_mark_eV": -1.5}}, "states_at_the_fermi_level_per_eV_per_atom": 0.012, "mean_states_per_eV_per_atom_in_ranges_from_the_fermi_level": {"−1.5 to 0 eV": 0.12, "−0.3 to 0 eV": 0.01, "0 to 0.3 eV": 0.22, "0 to 1.5 eV": 0.48}, "shares_at_the_fermi_level_percent": {"Sr 4d": 58, "Bi 6p": 13, "Cu 3d": 5, "Bi 6s": 1, "the rest": 23}, "states_at_the_fermi_level_per_eV_per_atom_of_its_element": {"Sr 4d": 0.022, "Cu 3d": 0.002, "Bi 6s": 0.001, "Bi 6p": 0.005}}, "ground_state": {"method": "r²SCAN+rVV10", "program": "our DFT code", "energy_above_hull_meV_per_atom": 40, "magnetic_order": "none"}, "notes_on_the_results": {"notes": ["Within 1.5 eV of the Fermi level the density of states, per eV and atom and averaged over about 0.1 eV, is highest (0.73) at +0.45 eV. Within 1.5 eV of the Fermi level it is lowest (0.005) at −0.05 eV.", "The remaining notes are on the crystal's structure and ground state.", "The ground state's bands, in r²SCAN+rVV10, touch or overlap only slightly, and that functional can close a real gap.", "Spin–orbit coupling takes the ground state's density of states at the Fermi level from 0.01 to 0.10 per eV per atom."]}, "run_times": {"this_property": ["Our DFT code, r²SCAN+rVV10 single point with density of states, 2 runs (6 atoms, 324 k-points, 2,312-point k-mesh for the density of states): 12 to 13 s each on 16 vCPUs (AMD EPYC).", "Of these, the runs added for the analysis of the shells (methods run: r²SCAN+rVV10) used 3.5 vCPU-minutes.", "Of these, the runs added for the analysis of the Fermi level (methods run: r²SCAN+rVV10) used 3.2 vCPU-minutes.", "A calculation may also rest on runs that weren't added for it."]}}